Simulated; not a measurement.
{"material": "La2PBr2", "space_group": "P-3m1 (164)", "method": "Plane-wave PAW DFT in our DFT code, on a perfect, fully ordered crystal, which may really be disordered, or stable only at another pressure or temperature. The main method, r²SCAN, relaxed it at 0 K within its space group, and searched its primitive cell for a lower electronic or magnetic state. Its Fermi surface is in r²SCAN, PBEsol, LAK (the meta-GGA of Lebeda, Aschebrock and Kümmel), HSE06 and r²SCAN with spin–orbit coupling, all from that structure and any moments, with no further search. Spin–orbit coupling is left out unless it's named. The interpolated bands were cut into sheets at a row of energies, for a thermal mean at 295 K, and Chambers's formula was summed over the electrons' semiclassical orbits on them, without magnetic breakdown. Except in any section on phonons, the scattering isn't calculated. Every state is assumed to have either the same mean free path λ or the same relaxation time, whose size then cancels from the weak-field Hall coefficient. The Hall tensors for assumed scattering in r²SCAN, PBEsol, LAK, HSE06 and r²SCAN with spin–orbit coupling, at 295 and 0 K, and any bands' parts of them, come instead from further runs, in which our own code summed the weak-field limit of Chambers's formula over the sheets' triangles, with no orbits. Those sheets were cut at the usual accuracy.", "definitions": "The Hall tensor R is that of E = (R B) × J, and is negative for electrons. Its mean is a third of its trace. The Hall density is 1/|eR|, from that mean, and counts the carriers only for a single round pocket. ρλ is the resistivity times an equal path, and its mean is that of the mean conductivity. The Hall mobility is the size of the mean R over the mean resistivity, so in an anisotropic metal it mixes directions. It's left out where the anisotropy is extreme, or puts it above the mobility for every choice of axes. The ballistic conductance is per area of the named plane. x lies along a, y in the plane of a and b, and z at right angles to both.", "tests": "Our tests, as shares of a Hall tensor's largest component (or of 0.5e-10 m³/C, if that is more), for assumed scattering: in the main method, finer meshes and sheets moved about 4,000 metals' tensors at 0 K by a median 0.3%, about one in 100 by over 10%, and the worst by 56%. Our own sum over the triangles stands in for the orbits where the usual sheets failed, where ρλ differs over tenfold between directions, or where the tensors at 0 and 295 K lie very far apart. In PBEsol, VASP with BoltzTraP2 repeated 131 cells of up to 8 atoms within a median 2.5% for equal paths and 5% for equal times, though a tenth were over about 20% off, and the worst 73%. The finer settings moved the mean transverse magnetoresistance at 100 T nm by a median 0.3% of itself and up to 20%, where it's over 0.001%. HSE06's k-mesh is twice as coarse as the others', and neither it nor the phonons' meshes were tested.", "lab_check": "Our Hall coefficients missed their lab check, which was fixed beforehand for equal paths. In 15 nonmagnetic compounds at room temperature, two of them silicides and none an aluminide, the main method's differed from the measured ones by a median 59%, with one sign wrong, and 5 of 14 elements' signs were wrong too. For equal times the compounds' differed by 57%, with no sign wrong. With the phonons' own scattering they differed by 39%, with no sign wrong, in the 14 that gave a value. Most of the measurements are of films or were read off figures, and three doubtful ones were left out. Other studies of three of our worst misses, which we looked for only afterwards, differ from those used by up to tenfold and lie nearer to ours, so these figures may overstate our errors up to twofold.", "doubts": ["Dispersion may matter to its structure, and was left out, so any weakly bound layers or chains may lie too far apart.", "Some of these results are doubtful; see the notes after them."], "with_the_phonons'_scattering": "Its phonons weren't calculated, so its stability is unchecked too.", "Hall_coefficient_at_295_K_for_assumed_scattering_1e-10_m3_C": {"r²SCAN": {"equal_mean_free_paths": {"field along a": -4.46, "field along c": -9.09, "mean": -6.0}, "equal_relaxation_times": {"field along a": -8.39, "field along c": -7.66, "mean": -8.15}}, "PBEsol": {"equal_mean_free_paths": {"field along a": -4.34, "field along c": -9.05, "mean": -5.91}, "equal_relaxation_times": {"field along a": -8.05, "field along c": -7.66, "mean": -7.92}}, "LAK": {"equal_mean_free_paths": {"field along a": -4.5, "field along c": -9.08, "mean": -6.03}, "equal_relaxation_times": {"field along a": -8.43, "field along c": -7.61, "mean": -8.15}}, "HSE06": {"equal_mean_free_paths": {"field along a": -4.4, "field along c": -9.05, "mean": -5.95}, "equal_relaxation_times": {"field along a": -7.4, "field along c": -7.55, "mean": -7.45}}, "r²SCAN with spin–orbit coupling": {"equal_mean_free_paths": {"field along a": -4.46, "field along c": -9.09, "mean": -6.0}, "equal_relaxation_times": {"field along a": -8.38, "field along c": -7.65, "mean": -8.13}}}, "its_mean_for_equal_paths": {"sign": "All 5 methods with a value have it negative, though they share that assumption.", "range_across_methods_1e-10_m3_C": 0.12, "as_percent_of_their_mean_size": 2.0}, "from_that_mean": {"r²SCAN": {"sign": "as of electrons", "Hall_density_1e22_per_cm3": 1.04, "Hall_density_per_atom": 0.341}, "PBEsol": {"sign": "as of electrons", "Hall_density_1e22_per_cm3": 1.06, "Hall_density_per_atom": 0.346}, "LAK": {"sign": "as of electrons", "Hall_density_1e22_per_cm3": 1.04, "Hall_density_per_atom": 0.339}, "HSE06": {"sign": "as of electrons", "Hall_density_1e22_per_cm3": 1.05, "Hall_density_per_atom": 0.344}, "r²SCAN with spin–orbit coupling": {"sign": "as of electrons", "Hall_density_1e22_per_cm3": 1.04, "Hall_density_per_atom": 0.341}}, "by_band_in_r²SCAN_for_equal_paths": {"about": "The bands near the Fermi level, upwards in energy, but for those with next to no part. Two that a screw axis sticks together on a face of the zone count as one.", "bands": [{"percent_of_the_conductivity": 100.0, "part_of_the_mean_Hall_coefficient_1e-10_m3_C": -6.0}]}, "magnetoresistance": {"about": "The rise of the resistivity in a field, in % and to no finer than 0.001, for equal paths. It depends only on the field times the path. A mean is over fields and currents along x, y and z. These values have no lab check.", "transverse_mean": {"r²SCAN": {"100 T nm": 0.43, "1000 T nm": 30.0}, "PBEsol": {"100 T nm": 0.44, "1000 T nm": 30.0}, "LAK": {"100 T nm": 0.43, "1000 T nm": 30.0}, "HSE06": {"100 T nm": 0.43, "1000 T nm": 30.0}, "r²SCAN with spin–orbit coupling": {"100 T nm": 0.43, "1000 T nm": 30.0}}, "longitudinal_mean": {"r²SCAN": {"100 T nm": 0.15, "1000 T nm": 12.0}, "PBEsol": {"100 T nm": 0.16, "1000 T nm": 12.0}, "LAK": {"100 T nm": 0.14, "1000 T nm": 12.0}, "HSE06": {"100 T nm": 0.16, "1000 T nm": 13.0}, "r²SCAN with spin–orbit coupling": {"100 T nm": 0.15, "1000 T nm": 12.0}}, "in_r²SCAN_at_100_T_nm": {"field along x": {"current along x": 0.002, "current along y": 0.001, "current along z": 1.2}, "field along y": {"current along x": 0.001, "current along y": 0.002, "current along z": 1.2}, "field along z": {"current along x": 0.063, "current along y": 0.063, "current along z": 0.45}}}, "Fermi_surface": {"r²SCAN": {"rho_lambda_1e-16_ohm_m2": {"along a": 23.1, "along c": 2540.0, "mean": 34.5}, "mean_speed_1e5_m_s": 5.43, "ballistic_conductance_1e15_S_m2": {"(0001)": 0.0263, "(10-10)": 0.275, "(11-20)": 0.277, "(10-11)": 0.259}}, "PBEsol": {"rho_lambda_1e-16_ohm_m2": {"along a": 23.1, "along c": 2090.0, "mean": 34.5}, "mean_speed_1e5_m_s": 5.13, "ballistic_conductance_1e15_S_m2": {"(0001)": 0.029, "(10-10)": 0.276, "(11-20)": 0.277, "(10-11)": 0.26}}, "LAK": {"rho_lambda_1e-16_ohm_m2": {"along a": 23.1, "along c": 2440.0, "mean": 34.5}, "mean_speed_1e5_m_s": 5.54, "ballistic_conductance_1e15_S_m2": {"(0001)": 0.0268, "(10-10)": 0.275, "(11-20)": 0.277, "(10-11)": 0.259}}, "HSE06": {"rho_lambda_1e-16_ohm_m2": {"along a": 23.1, "along c": 2820.0, "mean": 34.5}, "mean_speed_1e5_m_s": 6.7, "ballistic_conductance_1e15_S_m2": {"(0001)": 0.025, "(10-10)": 0.276, "(11-20)": 0.277, "(10-11)": 0.26}}, "r²SCAN with spin–orbit coupling": {"rho_lambda_1e-16_ohm_m2": {"along a": 23.1, "along c": 2530.0, "mean": 34.5}, "mean_speed_1e5_m_s": 5.45, "ballistic_conductance_1e15_S_m2": {"(0001)": 0.0263, "(10-10)": 0.275, "(11-20)": 0.277, "(10-11)": 0.259}}}, "at_0_K": {"Hall_coefficient_1e-10_m3_C": {"r²SCAN": {"equal_mean_free_paths": {"field along a": -4.49, "field along c": -9.08, "mean": -6.02}, "equal_relaxation_times": {"field along a": -8.45, "field along c": -7.66, "mean": -8.19}}}, "largest_change_of_a_component_with_finer_meshes_and_sheets_in_r²SCAN": {"equal_mean_free_paths": {"1e-10_m3_C": 0.013, "percent_of_the_largest_component": 0.1}, "equal_relaxation_times": {"1e-10_m3_C": 0.027, "percent_of_the_largest_component": 0.3}}}, "copper_calculated_likewise": {"Hall_coefficient_at_295_K_1e-10_m3_C": {"with_the_phonons'_scattering": {"r²SCAN": -0.399, "PBEsol": -0.389, "RPBE": -0.477}, "equal_mean_free_paths": {"r²SCAN": -0.357, "PBEsol": -0.358, "LAK": -0.35, "HSE06": -0.375}, "equal_relaxation_times": {"r²SCAN": -0.452, "PBEsol": -0.453, "LAK": -0.444, "HSE06": -0.472}}, "transverse_magnetoresistance_at_100_T_nm_percent": {"r²SCAN": 0.027, "PBEsol": 0.027, "LAK": 0.027, "HSE06": 0.028}}, "structure_in_r²SCAN": {"conventional_cell": {"lengths_A": [4.2743, 4.2743, 10.3504], "angles_deg": [90.0, 90.0, 120.0]}, "primitive_vectors_A": [[4.2743, 0.0, 0.0], [-2.1371, 3.7016, 0.0], [0.0, 0.0, 10.3504]], "fractional_sites": [["La", 0.3333, 0.6667, 0.1582], ["La", 0.6667, 0.3333, 0.8418], ["P", 0.0, 0.0, 0.0], ["Br", 0.3333, 0.6667, 0.6612], ["Br", 0.6667, 0.3333, 0.3388]]}, "notes_on_the_results": {"doubts": ["In r²SCAN its ρλ differs 110-fold between directions, so a polycrystal's Hall coefficient can lie far from this mean.", "In r²SCAN, PBEsol, LAK, HSE06 and r²SCAN with spin–orbit coupling it conducts so poorly in some direction that the Hall components with the current or the Hall voltage along it, and so their mean, may be numerically unsure."]}, "run_times": ["r²SCAN relaxation of the crystal, with a search for lower electronic states, in our DFT code (5 atoms): 71 s on 32 vCPUs (Intel Xeon).", "r²SCAN Fermi sheets at 295 K, with their orbits in a magnetic field, in our DFT code (5 atoms): 24 s on 16 vCPUs (Intel Xeon).", "r²SCAN Fermi sheets at 0 K, with their orbits in a magnetic field, in our DFT code, 2 runs (5 atoms): 16 to 21 s each on 16 vCPUs (AMD EPYC, Intel Xeon).", "PBEsol Fermi sheets at 295 K, with their orbits in a magnetic field, in our DFT code (5 atoms): 10 s on 16 vCPUs (AMD EPYC).", "LAK Fermi sheets at 295 K, with their orbits in a magnetic field, in our DFT code (5 atoms): 12 s on 16 vCPUs (AMD EPYC).", "HSE06 Fermi sheets at 295 K, with their orbits in a magnetic field, in our DFT code (5 atoms): 32 s on 16 vCPUs (AMD EPYC).", "r²SCAN with spin–orbit coupling Fermi sheets at 295 K, with their orbits in a magnetic field, in our DFT code (5 atoms): 98 s on 16 vCPUs (Intel Xeon).", "r²SCAN Fermi sheets at 295 K, for the sum over their triangles, in our DFT code (5 atoms): 22 s on 16 vCPUs (AMD EPYC).", "PBEsol Fermi sheets at 295 K, for the sum over their triangles, in our DFT code (5 atoms): 22 s on 16 vCPUs (AMD EPYC).", "LAK Fermi sheets at 295 K, for the sum over their triangles, in our DFT code (5 atoms): 84 s on 16 vCPUs (Intel Xeon).", "HSE06 Fermi sheets at 295 K, for the sum over their triangles, in our DFT code (5 atoms): 115 s on 16 vCPUs (Intel Xeon).", "r²SCAN with spin–orbit coupling Fermi sheets at 295 K, for the sum over their triangles, in our DFT code (5 atoms): 128 s on 16 vCPUs (AMD EPYC).", "r²SCAN Fermi sheets at 0 K, for the sum over their triangles, in our DFT code (5 atoms): 17 s on 16 vCPUs (AMD EPYC)."]}